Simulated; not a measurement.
{"formula": "MgPd5Au2", "space_group": "Pbam", "property": "orbital make-up of the electronic states", "method": {"name": "r²SCAN, with Löwdin's projections of the states", "program": "our DFT code", "known_error": "In our tests on 61 crystals, our DFT code and VASP agreed within 0.05 eV on a centre and 1 point on a share nine times in ten, but another choice of orbitals often changes a share by 10 to 60% of itself, and typically moves a centre by 0.1 eV, or by 0.3 for an early metal's d and 0.7 for a metal's p."}, "notes": ["Our DFT code projects the states on free atoms' orbitals, made orthogonal by Löwdin's method, and our own script averages over energy, so counts and shares are approximate.", "A shell's centre is the mean energy of the middle 80% of its filled states, over all its element's atoms, and its marks are the means around their 10% and 90% points. Its count includes its share of the bonds, so a formally empty shell has one too.", "Energies are from the Fermi level, and states are counted down to −12 eV. A shell may have gaps between its marks, so its centre is a mean and needn't be a level. Weight in a distant band can pull a mark far out, and the centre too.", "Densities of states are of both spins, and are converged to about 5%, except beside narrow peaks and in dips. Those at the Fermi level are averaged over about 0.1 eV, so beside a steep edge they take in its tail.", "The rest of the states lies in shells that aren't named, such as most elements' outer s, or in no orbital, as between the atoms. Most metals' empty p shells aren't projected on, so their neighbours' counts and shares take in part of that weight.", "These states are calculated without spin–orbit coupling, which would split Au 5d."], "structure": {"cell": {"a": 5.59, "b": 11.194, "c": 4}, "sites": [["Mg", "2a", 0, 0, 0], ["Pd", "2c", 0, 0.5, 0], ["Pd", "4g", 0.0067, 0.2487, 0], ["Pd", "4h", 0.2433, 0.8766, 0.5], ["Au", "4h", 0.2444, 0.6256, 0.5]], "relaxed_in": "r²SCAN", "starting_structure": "a calculated one from the Open Quantum Materials Database"}, "values": {"filled_shells": {"Pd 4d": {"electrons_per_atom": 9.4, "centre_eV": -2.24, "lower_mark_eV": -4.7, "upper_mark_eV": -0.5}, "Au 5d": {"electrons_per_atom": 9.7, "centre_eV": -4.21, "lower_mark_eV": -5.4, "upper_mark_eV": -1.5}}, "states_at_the_fermi_level_per_eV_per_atom": 0.64, "mean_states_per_eV_per_atom_in_ranges_from_the_fermi_level": {"−1.5 to 0 eV": 1.54, "−0.3 to 0 eV": 0.86, "0 to 0.3 eV": 0.38, "0 to 1.5 eV": 0.3}, "shares_at_the_fermi_level_percent": {"Pd 4d": 77, "Au 5d": 5, "the rest": 18}, "states_at_the_fermi_level_per_eV_per_atom_of_its_element": {"Pd 4d": 0.79, "Au 5d": 0.13}}, "ground_state": {"method": "r²SCAN", "program": "our DFT code", "energy_above_hull_meV_per_atom": 0, "magnetic_order": "none"}, "notes_on_the_results": {"notes": ["Within 1.5 eV of the Fermi level the density of states, per eV and atom and averaged over about 0.1 eV, is highest (1.98) at −0.55 eV. Within 1.5 eV of the Fermi level it is lowest (0.24) at +0.40 eV."]}, "run_times": {"this_property": ["Our DFT code, r²SCAN single point with density of states (16 atoms, 252 k-points, 1,152-point k-mesh for the density of states): 50 s on 16 vCPUs (AMD EPYC)."]}}